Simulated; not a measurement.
{"formula": "LiBa2Cu3O6", "space_group": "Fmmm", "property": "refractive index and optical absorption", "method": {"name": "r²SCAN by independent particles, moved to HSE06's gap, without excitons, local fields, phonons or spin–orbit coupling", "program": "dft", "known_error": "We have no test on magnets, and in our tests on 54 other crystals with direct gaps over 1.2 eV, it missed the refractive index measured below the gap by 3% on average."}, "notes": ["HSE06 can hold up moments and open a false gap in a compound of more than divalent copper that is really a metal.", "The onsets share the error of HSE06's gap. In our tests on nine magnetic oxides of copper, HSE06's gap was always wider than the measured one, by 1.4 eV on average.", "The remaining notes are on the crystal's structure and ground state.", "r²SCAN can choose the wrong magnetic order, or give one to a crystal that really has none."], "caution": "Some of these results are doubtful; see the notes after them.", "values": {"refractive_index_at_long_wavelengths": 2.14, "electronic_permittivity": 4.59, "refractive_index_at_589_nm": 2.44, "refractive_index_at_589_nm_by_polarisation": {"along a": 2.26, "along b": 2.53, "along c": 2.51}, "birefringence_at_long_wavelengths": 0.15, "birefringence_at_589_nm": 0.268, "abbe_number": null, "onset_of_direct_absorption_at_1_per_μm_eV": 2.11, "onset_above_band_gap_eV": 0.07, "onset_of_direct_absorption_at_10_per_μm_eV": 2.29, "direct_absorption_at_589_nm_per_μm": 0.95, "efficiency_of_an_ideal_solar_cell_0.5_μm_thick_by_direct_absorption_percent": 13.7}, "structure": {"cell": {"a": 8.256, "b": 11.451, "c": 13.998}, "sites": [["Li", "8i", 0, 0, 0.1662], ["Ba", "8f", 0.25, 0.25, 0.25], ["Ba", "8h", 0, 0.2696, 0], ["Cu", "8g", 0.1802, 0, 0], ["Cu", "16n", 0.1565, 0, 0.347], ["O", "16m", 0, 0.114, 0.3074], ["O", "32p", 0.1902, 0.1091, 0.0954]], "relaxed_in": "r²SCAN", "starting_structure": "a measured one from the Crystallography Open Database"}, "ground_state": {"method": "r²SCAN", "program": "dft", "energy_above_hull_meV_per_atom": 0, "magnetic_order": "antiferromagnetic"}, "notes_on_the_results": {"notes": ["Every transition is moved up by 1.57 eV, which makes the least direct gap 2.08 eV, as in HSE06. The band gap in HSE06 is 2.04 eV, and without phonons nothing is absorbed between the two.", "The transition across r²SCAN's least direct gap is forbidden or nearly so: its Kane energy 2|p|²/m is under 0.01 eV. The first transition at that point whose mean Kane energy is 1 eV or more lies 2.88 eV higher.", "The polarisations' onsets lie close together: their spread, from where one reaches 1 per μm to where all do, is 0.06 eV.", "Up to 9 eV, the mean ε₂, smoothed by 0.1 eV, has 5 peaks, of which the lowest in energy and the most prominent are 1.7 at 2.3 eV, 4.2 at 4.6 eV, 4.0 at 5.0 eV and 4.0 at 7.0 eV.", "Light of 589 nm lies above the direct gap, so the index there is the real part of a complex one, which we haven't tested and which can change fast with the wavelength. The mean index doesn't rise from 656 nm to 486, where it is 2.29 and 2.03, so it has no Abbe number.", "Sunlight (AM1.5G) offers 13.6 mA/cm² above the band gap of 2.04 eV, of which a film 500 nm thick on a mirror, with no reflection at its front, absorbs 8.6. With only the radiative loss of a perfect absorber with that gap, a film's efficiency would be 13.7%. That is as uncertain as the absorption near the edge.", "The shift exceeds the gap that it corrects, so the strength of the absorption near the edge is uncertain. Where that absorption is strong, the index is uncertain too, even at long wavelengths. In a magnet one shift for all transitions is crude, and those within an ion's own shell, which colour many such crystals, are missing.", "The remaining notes are on the crystal's structure and ground state.", "Without a U, the gap in r²SCAN of a compound with moments on an open d shell can be several times too narrow."]}, "run_times": {"this_property": ["HSE06 single point with band energies (48 atoms, 16 k-points, bands at 6 k-points, spin-polarised): 2.1 min on 32 vCPUs (AMD EPYC).", "r²SCAN single point with independent-particle optics (48 atoms, 64 k-points, 32-point k-mesh for the optics, 414 bands, k·p interpolation between the k-points, spin-polarised): 4.1 min on 16 vCPUs (AMD EPYC).", "r²SCAN single point with independent-particle optics (48 atoms, 64 k-points, 1 k-point for the optics, 101 empty bands, spin-polarised): 94 s on 16 vCPUs (AMD EPYC).", "Together these used 2.6 vCPU-hours."]}}